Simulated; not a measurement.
{"material": "monolayer PdS₂ on TaN(110)", "family": "contacts to monolayer semiconductors", "design": {"channel": "PdS2", "contact": "TaN", "face": "(110)"}, "system": "monolayer PdS₂ on TaN(110)", "channel": "PdS₂", "contact": "TaN", "contact_structure": "rock salt", "contact_face": "(110)", "method": "One unstrained sheet on a slab of the contact, relaxed in r²SCAN+rVV10 by our DFT code, with 0.1 eV of Gaussian smearing, from a structure that the learned potential PET-MAD had chosen and relaxed. The free sheet's HSE06 band edges, with spin–orbit shifts from r²SCAN in VASP, are placed by the electrostatic potential at the sheet's innermost atoms. The values are the cells' weighted mean.", "check_against_measurements": {"summary": "Against published spectra of 18 monolayers on clean conductors (such as those of Bruix et al.), hole barriers were 0.20 eV off (root mean square, and 0.64 at worst), and the change from one channel to another 0.13 eV off, while three monolayer transistors' electron barriers (Xing et al. and Liu et al.) were 0.16 to 0.63 eV under the calculated ones. The change from one contact to another is much less sure: in those spectra it was 0.23 eV off, no better than predicting no change (0.20), and in devices, mostly of thicker flakes that were calculated as one sheet, it was 0.34 eV off against 0.42, a gain that rests on one laboratory's series, with only 5 of 14 large calculated changes measured at half their size or more. One more measured contact gave no result, as its relaxation didn't settle. A later comparison, with one spectrum each of MoSSe, WSSe, PtTe₂, phosphorene, arsenene and PbI₂ (such as that of Sakano et al.), was worse: their hole barriers were 0.38 eV off (0.73 for phosphorene), and a change of channel 0.41 eV, against 0.73 for predicting none. Beyond those, only the dichalcogenides of Mo and W, PtSe₂, InSe and GaSe were compared. The other properties, the metallic compounds and most of the other contacts weren't.", "properties": {"electron barrier": {"bar": "missed, with an error of 0.23 eV in a change of contact in spectra, against 0.20 for predicting no change, though it met the bar in devices and, over all the spectra, for a change of channel", "least_change_taken_as_resolved": "0.45 eV"}, "hole barrier": {"bar": "missed, with an error of 0.23 eV in a change of contact in spectra, against 0.20 for predicting no change, though it met the bar in devices and, over all the spectra, for a change of channel", "least_change_taken_as_resolved": "0.45 eV"}}, "failed": {"a barrier's change between two contacts, against spectra": "an error in a change of 0.23 eV, against a bar of 0.40 and 0.20 for predicting no change, though it beat that against devices"}}, "limits": "This is an ideal, clean and static contact to an undoped sheet, unlike a metal that is evaporated straight onto one. The free sheet's edges are moved rigidly, which leaves out the contact's screening of the gap and the mixing of their states. Barriers read from transistors can be far lower. Only pure Fe, Co and Ni have spin, and no charge density wave is looked for, though a contact's free top layer can relax into one. The sheet can shift one thin slab's work function by up to about 0.3 eV.", "caution": "Some of these results are doubtful; see the notes after them.", "definitions": "The electron barrier is the sheet's conduction edge less the Fermi level, and the hole barrier the Fermi level less its valence edge. The spacing is between the two facing planes of atoms. The work of separation parts the two without letting either relax.", "free_sheet": {"structure": "pentagonal", "lattice_A": [5.407, 5.526], "ionisation_energy_eV": 6.224, "electron_affinity_eV": 3.987}, "values": {"electron_barrier_eV": 0.963, "hole_barrier_eV": 1.274, "work_function_of_slab_underside_eV": 4.355, "vacuum_level_change_on_adding_sheet_eV": 0.831, "rigid_work_of_separation_J_per_m2": 3.309, "spacing_between_outer_planes_A": 2.277}, "cells": [{"contact_thickness": "6 planes", "contact_strains": [0.0064, -0.0303], "area_A2": 119.52, "weight": 0.5, "values": {"electron_barrier_eV": 0.954, "hole_barrier_eV": 1.283, "work_function_of_slab_underside_eV": 4.144, "vacuum_level_change_on_adding_sheet_eV": 1.033, "rigid_work_of_separation_J_per_m2": 3.289, "spacing_between_outer_planes_A": 2.278}, "largest_force_eV_per_A": 0.088, "structure_from_learned_potential": {"cell_A": [[5.407, 0.0, 0.0], [0.0, 22.104, 0.0], [0.0, 0.0, 27.122]], "symbols": ["S", "S", "Pd", "Pd", "S", "S", "S", "S", "Pd", "Pd", "S", "S", "S", "S", "Pd", "Pd", "S", "S", "S", "S", "Pd", "Pd", "S", "S", "Ta", "Ta", "Ta", "Ta", "Ta", "Ta", "Ta", "Ta", "Ta", "N", "N", "N", "N", "N", "N", "N", "N", "N", "Ta", "Ta", "Ta", "Ta", "Ta", "Ta", "Ta", "Ta", "Ta", "N", "N", "N", "N", "N", "N", "N", "N", "N", "Ta", "Ta", "Ta", "Ta", "Ta", "Ta", "Ta", "Ta", "Ta", "N", "N", "N", "N", "N", "N", "N", "N", "N", "Ta", "Ta", "Ta", "Ta", "Ta", "Ta", "Ta", "Ta", "Ta", "N", "N", "N", "N", "N", "N", "N", "N", "N", "Ta", "Ta", "Ta", "Ta", "Ta", "Ta", "Ta", "Ta", "Ta", "N", "N", "N", "N", "N", "N", "N", "N", "N", "Ta", "Ta", "Ta", "Ta", "Ta", "Ta", "Ta", "Ta", "Ta", "N", "N", "N", "N", "N", "N", "N", "N", "N"], "positions_A": [[4.482, 0.784, 18.343], [6.342, 3.654, 18.556], [6.626, 1.498, 17.715], [9.68, 4.354, 18.022], [7.56, 4.976, 17.324], [8.828, 2.238, 17.293], [5.101, 6.372, 18.798], [6.522, 9.24, 18.531], [6.994, 7.166, 17.691], [10.086, 10.237, 17.652], [8.003, 11.048, 16.846], [9.319, 8.225, 16.822], [5.458, 12.366, 18.344], [7.078, 14.8, 19.35], [7.589, 13.147, 17.758], [10.366, 15.721, 18.909], [8.173, 16.305, 18.513], [9.874, 13.982, 17.406], [5.417, 17.614, 20.122], [5.802, 20.175, 18.476], [6.932, 18.21, 18.524], [9.2, 20.778, 17.491], [6.856, 21.288, 16.936], [8.419, 18.629, 16.808], [3.704, 2.472, 14.825], [0.187, 0.056, 14.879], [1.77, 4.9, 14.884], [3.595, 9.846, 14.958], [-0.176, 7.32, 14.951], [1.72, 12.173, 14.86], [3.517, 17.134, 14.914], [0.021, 14.736, 14.99], [1.901, 19.719, 14.903], [0.019, 3.695, 15.017], [1.918, 1.287, 14.862], [3.534, 6.09, 14.952], [-0.055, 11.022, 14.971], [1.692, 8.547, 14.829], [3.544, 13.454, 14.772], [5.45, 18.456, 14.88], [1.735, 15.925, 15.113], [3.771, 20.97, 14.876], [0.876, 2.469, 13.523], [2.7, 22.06, 13.486], [4.529, 4.908, 13.531], [0.882, 9.828, 13.497], [2.675, 7.356, 13.518], [4.538, 12.287, 13.495], [0.946, 17.183, 13.579], [2.678, 14.789, 13.564], [4.519, 19.624, 13.539], [2.698, 3.688, 13.305], [4.486, 1.211, 13.267], [0.91, 6.138, 13.281], [2.719, 11.054, 13.291], [4.508, 8.576, 13.324], [0.882, 13.567, 13.318], [2.732, 18.403, 13.325], [4.556, 15.93, 13.347], [0.85, 20.886, 13.272], [3.605, 2.456, 11.642], [5.407, 22.104, 11.642], [1.802, 4.912, 11.642], [3.605, 9.824, 11.642], [0.0, 7.368, 11.642], [1.802, 12.28, 11.642], [3.605, 17.192, 11.642], [5.407, 14.736, 11.642], [1.802, 19.648, 11.642], [0.0, 3.684, 11.91], [1.802, 1.228, 11.91], [3.605, 6.14, 11.91], [0.0, 11.052, 11.91], [1.802, 8.596, 11.91], [3.605, 13.508, 11.91], [0.0, 18.42, 11.91], [1.802, 15.964, 11.91], [3.605, 20.876, 11.91], [0.901, 2.456, 10.329], [2.704, 22.104, 10.329], [4.506, 4.912, 10.329], [0.901, 9.824, 10.329], [2.704, 7.368, 10.329], [4.506, 12.28, 10.329], [0.901, 17.192, 10.329], [2.704, 14.736, 10.329], [4.506, 19.648, 10.329], [2.704, 3.684, 10.043], [4.506, 1.228, 10.043], [0.901, 6.14, 10.043], [2.704, 11.052, 10.043], [4.506, 8.596, 10.043], [0.901, 13.508, 10.043], [2.704, 18.42, 10.043], [4.506, 15.964, 10.043], [0.901, 20.876, 10.043], [3.605, 2.456, 8.438], [5.407, 22.104, 8.438], [1.802, 4.912, 8.438], [3.605, 9.824, 8.438], [5.407, 7.368, 8.438], [1.802, 12.28, 8.438], [3.605, 17.192, 8.438], [0.0, 14.736, 8.438], [1.802, 19.648, 8.438], [0.0, 3.684, 8.689], [1.802, 1.228, 8.689], [3.605, 6.14, 8.689], [0.0, 11.052, 8.689], [1.802, 8.596, 8.689], [3.605, 13.508, 8.689], [0.0, 18.42, 8.689], [1.802, 15.964, 8.689], [3.605, 20.876, 8.689], [0.901, 2.456, 7.156], [2.704, 22.104, 7.156], [4.506, 4.912, 7.156], [0.901, 9.824, 7.156], [2.704, 7.368, 7.156], [4.506, 12.28, 7.156], [0.901, 17.192, 7.156], [2.704, 14.736, 7.156], [4.506, 19.648, 7.156], [2.704, 3.684, 7.0], [4.506, 1.228, 7.0], [0.901, 6.14, 7.0], [2.704, 11.052, 7.0], [4.506, 8.596, 7.0], [0.901, 13.508, 7.0], [2.704, 18.42, 7.0], [4.506, 15.964, 7.0], [0.901, 20.876, 7.0]]}, "structure_after_dft": {"cell_A": [[5.407, 0.0, 0.0], [0.0, 22.104, 0.0], [0.0, 0.0, 27.122]], "symbols": ["S", "S", "Pd", "Pd", "S", "S", "S", "S", "Pd", "Pd", "S", "S", "S", "S", "Pd", "Pd", "S", "S", "S", "S", "Pd", "Pd", "S", "S", "Ta", "Ta", "Ta", "Ta", "Ta", "Ta", "Ta", "Ta", "Ta", "N", "N", "N", "N", "N", "N", "N", "N", "N", "Ta", "Ta", "Ta", "Ta", "Ta", "Ta", "Ta", "Ta", "Ta", "N", "N", "N", "N", "N", "N", "N", "N", "N", "Ta", "Ta", "Ta", "Ta", "Ta", "Ta", "Ta", "Ta", "Ta", "N", "N", "N", "N", "N", "N", "N", "N", "N", "Ta", "Ta", "Ta", "Ta", "Ta", "Ta", "Ta", "Ta", "Ta", "N", "N", "N", "N", "N", "N", "N", "N", "N", "Ta", "Ta", "Ta", "Ta", "Ta", "Ta", "Ta", "Ta", "Ta", "N", "N", "N", "N", "N", "N", "N", "N", "N", "Ta", "Ta", "Ta", "Ta", "Ta", "Ta", "Ta", "Ta", "Ta", "N", "N", "N", "N", "N", "N", "N", "N", "N"], "positions_A": [[4.34, 0.623, 18.382], [6.147, 3.492, 18.526], [6.46, 1.362, 17.67], [9.48, 4.178, 17.912], [7.351, 4.863, 17.317], [8.669, 2.062, 17.245], [4.754, 6.22, 18.744], [6.341, 9.112, 18.587], [6.644, 7.026, 17.732], [10.056, 10.318, 17.677], [7.94, 11.105, 16.867], [9.14, 8.363, 16.898], [5.42, 12.41, 18.396], [7.007, 14.83, 19.385], [7.504, 13.214, 17.736], [10.261, 15.819, 18.806], [8.058, 16.239, 18.332], [9.847, 14.039, 17.35], [5.165, 17.756, 20.164], [5.17, 19.609, 19.211], [6.836, 18.111, 18.579], [9.138, 20.534, 17.602], [6.568, 21.213, 16.885], [8.279, 18.544, 16.815], [3.764, 2.532, 14.869], [0.039, -0.035, 14.939], [1.681, 4.814, 14.876], [3.694, 9.877, 14.935], [-0.223, 7.511, 15.242], [1.644, 12.174, 14.9], [3.408, 17.07, 14.905], [0.063, 14.743, 15.012], [2.04, 19.837, 14.898], [-0.02, 3.702, 15.113], [1.847, 1.255, 14.713], [3.636, 6.159, 14.828], [-0.033, 11.072, 15.044], [1.616, 8.499, 14.785], [3.54, 13.431, 14.724], [5.424, 18.445, 14.798], [1.692, 15.905, 15.182], [3.787, 20.988, 15.079], [0.913, 2.551, 13.533], [2.764, 22.074, 13.52], [4.581, 4.914, 13.476], [0.742, 9.792, 13.468], [2.653, 7.381, 13.515], [4.505, 12.253, 13.452], [0.918, 17.179, 13.595], [2.69, 14.792, 13.591], [4.46, 19.639, 13.559], [2.742, 3.706, 13.29], [4.532, 1.251, 13.287], [0.907, 6.175, 13.331], [2.643, 11.022, 13.338], [4.47, 8.491, 13.338], [0.866, 13.548, 13.33], [2.705, 18.396, 13.304], [4.545, 15.926, 13.343], [0.858, 20.908, 13.31], [3.605, 2.456, 11.64], [5.407, 22.104, 11.64], [1.802, 4.912, 11.64], [3.605, 9.824, 11.64], [0.0, 7.368, 11.64], [1.802, 12.28, 11.64], [3.605, 17.192, 11.64], [5.407, 14.736, 11.64], [1.802, 19.648, 11.64], [0.0, 3.684, 11.893], [1.802, 1.228, 11.893], [3.605, 6.14, 11.893], [0.0, 11.052, 11.893], [1.802, 8.596, 11.893], [3.605, 13.508, 11.893], [0.0, 18.42, 11.893], [1.802, 15.964, 11.893], [3.605, 20.876, 11.893], [0.901, 2.456, 10.344], [2.704, 22.104, 10.344], [4.506, 4.912, 10.344], [0.901, 9.824, 10.344], [2.704, 7.368, 10.344], [4.506, 12.28, 10.344], [0.901, 17.192, 10.344], [2.704, 14.736, 10.344], [4.506, 19.648, 10.344], [2.704, 3.684, 10.044], [4.506, 1.228, 10.044], [0.901, 6.14, 10.044], [2.704, 11.052, 10.044], [4.506, 8.596, 10.044], [0.901, 13.508, 10.044], [2.704, 18.42, 10.044], [4.506, 15.964, 10.044], [0.901, 20.876, 10.044], [3.605, 2.456, 8.398], [5.407, 22.104, 8.398], [1.802, 4.912, 8.398], [3.605, 9.824, 8.398], [5.407, 7.368, 8.398], [1.802, 12.28, 8.398], [3.605, 17.192, 8.398], [0.0, 14.736, 8.398], [1.802, 19.648, 8.398], [0.0, 3.684, 8.701], [1.802, 1.228, 8.701], [3.605, 6.14, 8.701], [0.0, 11.052, 8.701], [1.802, 8.596, 8.701], [3.605, 13.508, 8.701], [0.0, 18.42, 8.701], [1.802, 15.964, 8.701], [3.605, 20.876, 8.701], [0.901, 2.456, 7.159], [2.704, 22.104, 7.159], [4.506, 4.912, 7.159], [0.901, 9.824, 7.159], [2.704, 7.368, 7.159], [4.506, 12.28, 7.159], [0.901, 17.192, 7.159], [2.704, 14.736, 7.159], [4.506, 19.648, 7.159], [2.704, 3.684, 6.932], [4.506, 1.228, 6.932], [0.901, 6.14, 6.932], [2.704, 11.052, 6.932], [4.506, 8.596, 6.932], [0.901, 13.508, 6.932], [2.704, 18.42, 6.932], [4.506, 15.964, 6.932], [0.901, 20.876, 6.932]]}}, {"contact_thickness": "7 planes", "contact_strains": [0.0064, -0.0303], "area_A2": 119.52, "weight": 0.5, "values": {"electron_barrier_eV": 0.973, "hole_barrier_eV": 1.264, "work_function_of_slab_underside_eV": 4.565, "vacuum_level_change_on_adding_sheet_eV": 0.629, "rigid_work_of_separation_J_per_m2": 3.329, "spacing_between_outer_planes_A": 2.277}, "largest_force_eV_per_A": 0.009, "structure_from_learned_potential": {"cell_A": [[5.407, 0.0, 0.0], [0.0, 22.104, 0.0], [0.0, 0.0, 28.704]], "symbols": ["S", "S", "Pd", "Pd", "S", "S", "S", "S", "Pd", "Pd", "S", "S", "S", "S", "Pd", "Pd", "S", "S", "S", "S", "Pd", "Pd", "S", "S", "Ta", "Ta", "Ta", "Ta", "Ta", "Ta", "Ta", "Ta", "Ta", "N", "N", "N", "N", "N", "N", "N", "N", "N", "Ta", "Ta", "Ta", "Ta", "Ta", "Ta", "Ta", "Ta", "Ta", "N", "N", "N", "N", "N", "N", "N", "N", "N", "Ta", "Ta", "Ta", "Ta", "Ta", "Ta", "Ta", "Ta", "Ta", "N", "N", "N", "N", "N", "N", "N", "N", "N", "Ta", "Ta", "Ta", "Ta", "Ta", "Ta", "Ta", "Ta", "Ta", "N", "N", "N", "N", "N", "N", "N", "N", "N", "Ta", "Ta", "Ta", "Ta", "Ta", "Ta", "Ta", "Ta", "Ta", "N", "N", "N", "N", "N", "N", "N", "N", "N", "Ta", "Ta", "Ta", "Ta", "Ta", "Ta", "Ta", "Ta", "Ta", "N", "N", "N", "N", "N", "N", "N", "N", "N", "Ta", "Ta", "Ta", "Ta", "Ta", "Ta", "Ta", "Ta", "Ta", "N", "N", "N", "N", "N", "N", "N", "N", "N"], "positions_A": [[4.479, 0.775, 19.914], [6.339, 3.646, 20.131], [6.622, 1.491, 19.287], [9.678, 4.348, 19.598], [7.558, 4.972, 18.899], [8.826, 2.232, 18.867], [5.102, 6.363, 20.382], [6.521, 9.237, 20.109], [6.993, 7.16, 19.272], [10.099, 10.238, 19.206], [8.007, 11.045, 18.419], [9.324, 8.221, 18.396], [5.464, 12.364, 19.912], [7.086, 14.794, 20.934], [7.596, 13.146, 19.336], [10.374, 15.72, 20.491], [8.18, 16.3, 20.097], [9.882, 13.986, 18.982], [5.421, 17.615, 21.704], [5.796, 20.162, 20.056], [6.934, 18.203, 20.104], [9.198, 20.768, 19.061], [6.848, 21.275, 18.508], [8.413, 18.621, 18.379], [3.699, 2.466, 16.403], [0.185, 0.052, 16.465], [1.77, 4.9, 16.463], [3.56, 9.824, 16.529], [-0.165, 7.326, 16.534], [1.737, 12.181, 16.442], [3.53, 17.144, 16.485], [0.014, 14.73, 16.568], [1.89, 19.713, 16.484], [0.018, 3.691, 16.588], [1.914, 1.283, 16.447], [3.534, 6.096, 16.523], [-0.06, 11.014, 16.518], [1.683, 8.54, 16.429], [3.541, 13.455, 16.363], [5.45, 18.458, 16.467], [1.737, 15.925, 16.671], [3.768, 20.966, 16.456], [0.88, 2.466, 15.091], [2.704, 22.064, 15.055], [4.527, 4.91, 15.103], [0.896, 9.827, 15.067], [2.678, 7.36, 15.078], [4.532, 12.288, 15.066], [0.936, 17.184, 15.146], [2.679, 14.784, 15.127], [4.516, 19.627, 15.101], [2.698, 3.689, 14.871], [4.488, 1.212, 14.833], [0.912, 6.139, 14.844], [2.719, 11.062, 14.85], [4.519, 8.577, 14.888], [0.88, 13.563, 14.883], [2.726, 18.403, 14.888], [4.553, 15.926, 14.907], [0.85, 20.89, 14.839], [3.605, 2.456, 13.216], [5.407, 22.104, 13.216], [1.802, 4.912, 13.216], [3.605, 9.824, 13.216], [0.0, 7.368, 13.216], [1.802, 12.28, 13.216], [3.605, 17.192, 13.216], [5.407, 14.736, 13.216], [1.802, 19.648, 13.216], [0.0, 3.684, 13.508], [1.802, 1.228, 13.508], [3.605, 6.14, 13.508], [0.0, 11.052, 13.508], [1.802, 8.596, 13.508], [3.605, 13.508, 13.508], [0.0, 18.42, 13.508], [1.802, 15.964, 13.508], [3.605, 20.876, 13.508], [0.901, 2.456, 11.924], [2.704, 22.104, 11.924], [4.506, 4.912, 11.924], [0.901, 9.824, 11.924], [2.704, 7.368, 11.924], [4.506, 12.28, 11.924], [0.901, 17.192, 11.924], [2.704, 14.736, 11.924], [4.506, 19.648, 11.924], [2.704, 3.684, 11.583], [4.506, 1.228, 11.583], [0.901, 6.14, 11.583], [2.704, 11.052, 11.583], [4.506, 8.596, 11.583], [0.901, 13.508, 11.583], [2.704, 18.42, 11.583], [4.506, 15.964, 11.583], [0.901, 20.876, 11.583], [3.605, 2.456, 10.052], [5.407, 22.104, 10.052], [1.802, 4.912, 10.052], [3.605, 9.824, 10.052], [5.407, 7.368, 10.052], [1.802, 12.28, 10.052], [3.605, 17.192, 10.052], [0.0, 14.736, 10.052], [1.802, 19.648, 10.052], [0.0, 3.684, 10.234], [1.802, 1.228, 10.234], [3.605, 6.14, 10.234], [0.0, 11.052, 10.234], [1.802, 8.596, 10.234], [3.605, 13.508, 10.234], [0.0, 18.42, 10.234], [1.802, 15.964, 10.234], [3.605, 20.876, 10.234], [0.901, 2.456, 8.493], [2.704, 22.104, 8.493], [4.506, 4.912, 8.493], [0.901, 9.824, 8.493], [2.704, 7.368, 8.493], [4.506, 12.28, 8.493], [0.901, 17.192, 8.493], [2.704, 14.736, 8.493], [4.506, 19.648, 8.493], [2.704, 3.684, 8.538], [4.506, 1.228, 8.538], [0.901, 6.14, 8.538], [2.704, 11.052, 8.538], [4.506, 8.596, 8.538], [0.901, 13.508, 8.538], [2.704, 18.42, 8.538], [4.506, 15.964, 8.538], [0.901, 20.876, 8.538], [3.605, 2.456, 7.1], [5.407, 22.104, 7.1], [1.802, 4.912, 7.1], [3.605, 9.824, 7.1], [5.407, 7.368, 7.1], [1.802, 12.28, 7.1], [3.605, 17.192, 7.1], [0.0, 14.736, 7.1], [1.802, 19.648, 7.1], [5.407, 3.684, 7.0], [1.802, 1.228, 7.0], [3.605, 6.14, 7.0], [5.407, 11.052, 7.0], [1.802, 8.596, 7.0], [3.605, 13.508, 7.0], [5.407, 18.42, 7.0], [1.802, 15.964, 7.0], [3.605, 20.876, 7.0]]}, "structure_after_dft": {"cell_A": [[5.407, 0.0, 0.0], [0.0, 22.104, 0.0], [0.0, 0.0, 28.704]], "symbols": ["S", "S", "Pd", "Pd", "S", "S", "S", "S", "Pd", "Pd", "S", "S", "S", "S", "Pd", "Pd", "S", "S", "S", "S", "Pd", "Pd", "S", "S", "Ta", "Ta", "Ta", "Ta", "Ta", "Ta", "Ta", "Ta", "Ta", "N", "N", "N", "N", "N", "N", "N", "N", "N", "Ta", "Ta", "Ta", "Ta", "Ta", "Ta", "Ta", "Ta", "Ta", "N", "N", "N", "N", "N", "N", "N", "N", "N", "Ta", "Ta", "Ta", "Ta", "Ta", "Ta", "Ta", "Ta", "Ta", "N", "N", "N", "N", "N", "N", "N", "N", "N", "Ta", "Ta", "Ta", "Ta", "Ta", "Ta", "Ta", "Ta", "Ta", "N", "N", "N", "N", "N", "N", "N", "N", "N", "Ta", "Ta", "Ta", "Ta", "Ta", "Ta", "Ta", "Ta", "Ta", "N", "N", "N", "N", "N", "N", "N", "N", "N", "Ta", "Ta", "Ta", "Ta", "Ta", "Ta", "Ta", "Ta", "Ta", "N", "N", "N", "N", "N", "N", "N", "N", "N", "Ta", "Ta", "Ta", "Ta", "Ta", "Ta", "Ta", "Ta", "Ta", "N", "N", "N", "N", "N", "N", "N", "N", "N"], "positions_A": [[4.322, 0.578, 19.977], [6.105, 3.417, 20.08], [6.438, 1.295, 19.23], [9.43, 4.101, 19.477], [7.302, 4.801, 18.892], [8.649, 1.986, 18.803], [4.661, 6.147, 20.32], [6.373, 9.045, 20.129], [6.572, 6.94, 19.331], [10.135, 10.321, 19.222], [7.982, 11.095, 18.422], [9.233, 8.382, 18.425], [5.477, 12.403, 19.969], [7.059, 14.806, 20.959], [7.562, 13.194, 19.317], [10.309, 15.798, 20.391], [8.108, 16.227, 19.919], [9.9, 14.026, 18.922], [5.215, 17.708, 21.772], [5.183, 19.564, 20.826], [6.872, 18.089, 20.179], [9.181, 20.483, 19.187], [6.486, 21.163, 18.415], [8.281, 18.528, 18.39], [3.758, 2.518, 16.446], [-0.024, -0.05, 16.468], [1.68, 4.81, 16.446], [3.72, 9.887, 16.473], [-0.186, 7.496, 16.75], [1.656, 12.183, 16.451], [3.419, 17.089, 16.471], [0.083, 14.752, 16.563], [2.035, 19.814, 16.484], [-0.025, 3.68, 16.667], [1.841, 1.239, 16.285], [3.626, 6.155, 16.394], [-0.008, 11.056, 16.623], [1.642, 8.508, 16.35], [3.549, 13.441, 16.299], [5.43, 18.453, 16.362], [1.715, 15.913, 16.748], [3.74, 20.959, 16.665], [0.93, 2.524, 15.119], [2.764, 22.08, 15.086], [4.566, 4.914, 15.085], [0.766, 9.795, 15.054], [2.665, 7.375, 15.071], [4.534, 12.275, 15.066], [0.918, 17.185, 15.18], [2.696, 14.791, 15.161], [4.457, 19.645, 15.12], [2.744, 3.7, 14.838], [4.522, 1.266, 14.824], [0.912, 6.169, 14.87], [2.66, 11.034, 14.879], [4.48, 8.504, 14.868], [0.875, 13.561, 14.866], [2.708, 18.394, 14.846], [4.548, 15.929, 14.89], [0.874, 20.906, 14.866], [3.605, 2.456, 13.184], [5.407, 22.104, 13.184], [1.802, 4.912, 13.184], [3.605, 9.824, 13.184], [0.0, 7.368, 13.184], [1.802, 12.28, 13.184], [3.605, 17.192, 13.184], [5.407, 14.736, 13.184], [1.802, 19.648, 13.184], [0.0, 3.684, 13.478], [1.802, 1.228, 13.478], [3.605, 6.14, 13.478], [0.0, 11.052, 13.478], [1.802, 8.596, 13.478], [3.605, 13.508, 13.478], [0.0, 18.42, 13.478], [1.802, 15.964, 13.478], [3.605, 20.876, 13.478], [0.901, 2.456, 11.877], [2.704, 22.104, 11.877], [4.506, 4.912, 11.877], [0.901, 9.824, 11.877], [2.704, 7.368, 11.877], [4.506, 12.28, 11.877], [0.901, 17.192, 11.877], [2.704, 14.736, 11.877], [4.506, 19.648, 11.877], [2.704, 3.684, 11.573], [4.506, 1.228, 11.573], [0.901, 6.14, 11.573], [2.704, 11.052, 11.573], [4.506, 8.596, 11.573], [0.901, 13.508, 11.573], [2.704, 18.42, 11.573], [4.506, 15.964, 11.573], [0.901, 20.876, 11.573], [3.605, 2.456, 10.053], [5.407, 22.104, 10.053], [1.802, 4.912, 10.053], [3.605, 9.824, 10.053], [5.407, 7.368, 10.053], [1.802, 12.28, 10.053], [3.605, 17.192, 10.053], [0.0, 14.736, 10.053], [1.802, 19.648, 10.053], [0.0, 3.684, 10.234], [1.802, 1.228, 10.234], [3.605, 6.14, 10.234], [0.0, 11.052, 10.234], [1.802, 8.596, 10.234], [3.605, 13.508, 10.234], [0.0, 18.42, 10.234], [1.802, 15.964, 10.234], [3.605, 20.876, 10.234], [0.901, 2.456, 8.529], [2.704, 22.104, 8.529], [4.506, 4.912, 8.529], [0.901, 9.824, 8.529], [2.704, 7.368, 8.529], [4.506, 12.28, 8.529], [0.901, 17.192, 8.529], [2.704, 14.736, 8.529], [4.506, 19.648, 8.529], [2.704, 3.684, 8.522], [4.506, 1.228, 8.522], [0.901, 6.14, 8.522], [2.704, 11.052, 8.522], [4.506, 8.596, 8.522], [0.901, 13.508, 8.522], [2.704, 18.42, 8.522], [4.506, 15.964, 8.522], [0.901, 20.876, 8.522], [3.605, 2.456, 7.117], [5.407, 22.104, 7.117], [1.802, 4.912, 7.117], [3.605, 9.824, 7.117], [5.407, 7.368, 7.117], [1.802, 12.28, 7.117], [3.605, 17.192, 7.117], [0.0, 14.736, 7.117], [1.802, 19.648, 7.117], [5.407, 3.684, 7.011], [1.802, 1.228, 7.011], [3.605, 6.14, 7.011], [5.407, 11.052, 7.011], [1.802, 8.596, 7.011], [3.605, 13.508, 7.011], [5.407, 18.42, 7.011], [1.802, 15.964, 7.011], [3.605, 20.876, 7.011]]}}], "notes_on_the_results": {"notes": ["in the first cell, the atoms of the sheet's lowest plane lie from 1.88 to 3.40 Å over the contact's top plane, and the barriers are means over places that differ by up to 0.52 eV", "in the second cell, the atoms of the sheet's lowest plane lie from 1.89 to 3.42 Å over the contact's top plane, and the barriers are means over places that differ by up to 0.55 eV", "a bond in the sheet has changed by over 10%, so the barriers only say where the free sheet's edges would lie"]}, "run_times": ["starting structure from the learned potential PET-MAD, 2 runs (132 to 150 atoms): 144 to 164 s each on 16 vCPUs (AMD EPYC).", "r²SCAN+rVV10 relaxation in our DFT code, 3 runs (132 to 150 atoms): 2,024 to 4,967 s each on 60 vCPUs (AMD EPYC, Intel Xeon).", "r²SCAN+rVV10 single point in our DFT code, 2 runs (132 to 150 atoms): 248 to 289 s each on 60 vCPUs (AMD EPYC, Intel Xeon).", "r²SCAN+rVV10 single points on the whole and its two parts in our DFT code, 2 runs (132 to 150 atoms): 295 to 381 s each on 60 vCPUs (Intel Xeon)."]}